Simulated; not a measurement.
{"series": "Impurities in place of O at interface 1, in a stack of amorphous Al₂O₃ between W(110) electrodes, by the element", "what_changes": "the element", "about": "These values are gathered from the members' own records, and the series may have further members that aren't given here. A pair of members is compared in the methods that have both. The methods disagree on it if two put it in opposite orders, each by more than any stated margin, and it's otherwise too close to tell if one is within that margin. Signs are counted likewise. A percentage is null where the mean size is within the margin. Agreement between methods doesn't show that they're right.", "quantities": [{"quantity": "the formation energy at the electrode's Fermi level, with atoms from their elements, in eV", "methods_and_checks": ["Plane-wave PAW DFT, with waves that fade out about a cutoff of 510 eV and end at 561, a shifted 2×2×1 k-mesh and 0.2 eV of Gaussian smearing, extrapolated to none. The meta-GGA r²SCAN relaxed all the atoms, and so did the screened hybrid HSE06 for a defect that was put over 3.5 Å into the oxide. The other values, with the meta-GGA LAK's and the GGA PBEsol's, are single points on r²SCAN's structures. Each functional's last run had a search for lower electronic states, and a free spin unless a note says otherwise. A hybrid gives the oxide the widest gap of these, and is the least suited to the metal. Against 10 measured barriers for electrons, in stacks with stoichiometric interfaces, HSE06 was 1.34 eV off on average (42% of their size), mostly too low. That failed our check, as it did no better between like cases than predicting no change. Against 8 measured barriers for electrons, in stacks with oxidised interfaces, HSE06 was 0.80 eV off on average (25% of their size), mostly too low. That failed our check, as it did no better between like cases than predicting no change. A defect's shift of the barrier had the measured sign in 9 of 9 cases in HSE06, as a median over sites, though 7 of those medians were under 0.1 eV. No formation energy or size of a shift was checked. The cell is neutral, so any charge on the defect comes from the electrodes, whose Fermi level sets it. Every value is for this cell's 8.8 × 10¹³ defects per cm², with no correction to a lone defect. Inside the oxide that density favours smaller charges, lowers a positive defect's levels and raises a negative one's. No value has vibrations or temperature. The site lies 1.4 Å from the electrode's outer plane at interface 1, where O99 had three W and one Al."], "members": [{"member": "F", "HSE06": 0.04, "LAK": -0.06, "r²SCAN": 0.03, "PBEsol": 0.31}, {"member": "N", "HSE06": 2.01, "LAK": 2.18, "r²SCAN": 2.11, "PBEsol": 1.94}], "agreement": {"margin": 0.05, "all methods": {"on_each_member's_sign": {"agree": 1, "disagree": 1}, "on_each_pair's_order": {"agree": 1, "disagree": 0}}, "LAK against HSE06": {"on_each_member's_sign": {"agree": 1, "disagree": 0, "too_close_to_tell": 1}, "on_each_pair's_order": {"agree": 1, "disagree": 0}, "mean_difference": 0.035, "mean_absolute_difference_as_percent_of_the_mean_size": 13.2, "mean_absolute_difference_in_changes_between_members_as_percent_of_their_mean_size": 13.7}, "r²SCAN against HSE06": {"on_each_member's_sign": {"agree": 1, "disagree": 0, "too_close_to_tell": 1}, "on_each_pair's_order": {"agree": 1, "disagree": 0}, "mean_difference": 0.045, "mean_absolute_difference_as_percent_of_the_mean_size": 5.4, "mean_absolute_difference_in_changes_between_members_as_percent_of_their_mean_size": 5.6}, "PBEsol against HSE06": {"on_each_member's_sign": {"agree": 1, "disagree": 0, "too_close_to_tell": 1}, "on_each_pair's_order": {"agree": 1, "disagree": 0}, "mean_difference": 0.1, "mean_absolute_difference_as_percent_of_the_mean_size": 16.6, "mean_absolute_difference_in_changes_between_members_as_percent_of_their_mean_size": 17.3}}}, {"quantity": "the shift of the electron barrier at the nearer interface, in eV", "methods_and_checks": ["Plane-wave PAW DFT, with waves that fade out about a cutoff of 510 eV and end at 561, a shifted 2×2×1 k-mesh and 0.2 eV of Gaussian smearing, extrapolated to none. The meta-GGA r²SCAN relaxed all the atoms, and so did the screened hybrid HSE06 for a defect that was put over 3.5 Å into the oxide. The other values, with the meta-GGA LAK's and the GGA PBEsol's, are single points on r²SCAN's structures. Each functional's last run had a search for lower electronic states, and a free spin unless a note says otherwise. A hybrid gives the oxide the widest gap of these, and is the least suited to the metal. Against 10 measured barriers for electrons, in stacks with stoichiometric interfaces, HSE06 was 1.34 eV off on average (42% of their size), mostly too low. That failed our check, as it did no better between like cases than predicting no change. Against 8 measured barriers for electrons, in stacks with oxidised interfaces, HSE06 was 0.80 eV off on average (25% of their size), mostly too low. That failed our check, as it did no better between like cases than predicting no change. A defect's shift of the barrier had the measured sign in 9 of 9 cases in HSE06, as a median over sites, though 7 of those medians were under 0.1 eV. No formation energy or size of a shift was checked. The cell is neutral, so any charge on the defect comes from the electrodes, whose Fermi level sets it. Every value is for this cell's 8.8 × 10¹³ defects per cm², with no correction to a lone defect. Inside the oxide that density favours smaller charges, lowers a positive defect's levels and raises a negative one's. No value has vibrations or temperature. The site lies 1.4 Å from the electrode's outer plane at interface 1, where O99 had three W and one Al."], "members": [{"member": "F", "HSE06": -0.13, "LAK": -0.14, "r²SCAN": -0.13, "PBEsol": -0.12}, {"member": "N", "HSE06": 0.08, "LAK": 0.08, "r²SCAN": 0.07, "PBEsol": 0.07}], "agreement": {"margin": 0.02, "all methods": {"on_each_member's_sign": {"agree": 2, "disagree": 0}, "on_each_pair's_order": {"agree": 1, "disagree": 0}}, "LAK against HSE06": {"on_each_member's_sign": {"agree": 2, "disagree": 0}, "on_each_pair's_order": {"agree": 1, "disagree": 0}, "mean_difference": -0.005, "mean_absolute_difference_as_percent_of_the_mean_size": 4.8, "mean_absolute_difference_in_changes_between_members_as_percent_of_their_mean_size": 4.8}, "r²SCAN against HSE06": {"on_each_member's_sign": {"agree": 2, "disagree": 0}, "on_each_pair's_order": {"agree": 1, "disagree": 0}, "mean_difference": -0.005, "mean_absolute_difference_as_percent_of_the_mean_size": 4.8, "mean_absolute_difference_in_changes_between_members_as_percent_of_their_mean_size": 4.8}, "PBEsol against HSE06": {"on_each_member's_sign": {"agree": 2, "disagree": 0}, "on_each_pair's_order": {"agree": 1, "disagree": 0}, "mean_difference": 0.0, "mean_absolute_difference_as_percent_of_the_mean_size": 9.5, "mean_absolute_difference_in_changes_between_members_as_percent_of_their_mean_size": 9.5}}}]}